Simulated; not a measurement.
{"formula": "SnTe", "space_group": "Fm-3m", "property": "phonon-limited electrical resistivity", "method": {"name": "An attempt at harmonic phonons and their coupling to the electrons by linear response in r²SCAN, without spin–orbit coupling", "program": "dft", "known_error": "In our tests it gave 0.35 to 1.6 times the measured resistivities of 37 compounds, and typically 0.85 times."}, "notes": ["The run wasn't on the structure given, but on the one to which it relaxes again in r²SCAN without dispersion forces.", "The remaining notes are on the crystal's structure and ground state.", "The ground state's two gaps alone don't show whether spin–orbit coupling has inverted the bands."], "caution": "Some of these results are doubtful; see the notes after them.", "structure": {"cell": {"a": 6.328}, "sites": [["Sn", "4a", 0, 0, 0], ["Te", "4b", 0.5, 0.5, 0.5]], "relaxed_in": "r²SCAN+rVV10", "starting_structure": "a measured one from the Crystallography Open Database"}, "values": {"resistivity_300K_microohm_cm": null}, "ground_state": {"method": "r²SCAN+rVV10", "program": "dft", "energy_above_hull_meV_per_atom": 0, "magnetic_order": "none"}, "notes_on_the_results": {"notes": ["With spin–orbit coupling the ground state has a gap, so the real crystal may be no metal, though it's calculated as one here.", "No value is given. On its mesh of k-points, and without spin–orbit coupling, r²SCAN gives it a gap of about 0.1 eV, so the linear response wasn't started. The crystal may be a semiconductor, or a semimetal whose small pockets that mesh misses.", "The remaining notes are on the crystal's structure and ground state.", "The ground state's bands, in r²SCAN+rVV10, touch or overlap only slightly, and that functional can close a real gap."]}, "run_times": {"this_property": ["r²SCAN single point, 2 runs (2 atoms): 4 s (8×8×8 k-mesh) and 5 s (5×5×5 k-mesh) on 4 vCPUs (AMD EPYC).", "r²SCAN relaxation (2 atoms, 7×7×7 k-mesh, 4 steps): 6 s on 4 vCPUs (AMD EPYC).", "Together these used 60 vCPU-seconds."]}}